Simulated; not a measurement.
{"formula": "SrPt2Sb2", "space_group": "P2_1/m", "property": "band gap", "method": {"name": "HSE06, without phonons or spin–orbit coupling, but for the values that name the coupling", "program": "dft", "known_error": "In our tests HSE06 closed several narrow gaps, of up to 0.3 eV, and an optical one of 0.75 eV. A zero can also be false where the real crystal has a lower symmetry."}, "structure": {"cell": {"a": 4.808, "b": 4.664, "c": 10.443, "beta": 92.3}, "sites": [["Sr", "2e", 0.2438, 0.25, 0.2435], ["Pt", "2e", 0.2578, 0.25, 0.6239], ["Pt", "2e", 0.8076, 0.25, 0.0009], ["Sb", "2e", 0.2916, 0.25, 0.8783], ["Sb", "2e", 0.7505, 0.25, 0.5037]], "relaxed_in": "r²SCAN", "starting_structure": "a calculated one from the Open Quantum Materials Database"}, "values": {"band_gap_eV": 0.0, "band_gap_with_spin_orbit_eV": 0.0}, "measured": ["Measured on SrPt2Sb2 (phase not stated): band gap 0 eV (a metal, no gap)."], "ground_state": {"method": "r²SCAN", "program": "dft", "energy_above_hull_meV_per_atom": 0, "band_gap_eV": 0.0, "band_gap_with_spin_orbit_eV": 0.0, "magnetic_order": "none"}, "notes_on_the_results": {"notes": ["When HSE06 is made self-consistent with spin–orbit coupling, there is still no gap."]}, "run_times": {"this_property": ["HSE06 single point with band energies (10 atoms, 64 k-points, bands at 5 k-points): 46 s on 16 vCPUs (Intel Xeon).", "r²SCAN+SOC single point with band energies (10 atoms, 120 k-points, with a search for the band edges over many further k-points): 39 s on 16 vCPUs (Intel Xeon).", "HSE06+SOC single point with band energies (10 atoms, 64 k-points, bands at 3 k-points): 4.3 min on 32 vCPUs (Intel Xeon).", "Together these used 2.7 vCPU-hours."]}}